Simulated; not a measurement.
{"material": "amorphous SiO₂/largely crystalline HfO₂ with an oxide layer of 75% Ti and 25% Lu", "family": "dipole layers between amorphous silica and largely crystalline hafnia", "design": {"dopant": "Ti", "codopant": "Lu", "share": 25}, "added_cations_1e14_per_cm2": {"Lu": 1.81, "Ti": 5.44}, "method": "Learned potentials made this structure. NEP89 quenched the two films, and PET-MAD relaxed them, and then, with every mass set to 25 u, melted the middle of the stack at 5000 K, held it at 3200 K for 4.5 ps, cooled it to 1400 K in 9 ps and then to 100 K, and relaxed it. r²SCAN at 500 eV (PAW, Γ point, dipole correction) then relaxed it for up to 12 steps, towards 0.12 eV/Å. Atoms tagged 0 stayed where the potentials put them, and those tagged 2 moved as one body. The undoped stacks' and crystalline oxides' values were calculated beforehand in the DFT code, with the same PAW files. A threshold shift is the vacuum step of a blank, which is the same stack with a layer of HfO₂, less this stack's.", "check_against_measurements": "This method missed its check: for six elements, differences between mean shifts were 0.32 V off, where 0.25 was allowed and predicting no change gives 0.44. That supports a large change's direction, and not its size. The other quantities are unchecked. No measured shift was compared for Lu. Measured with Ti alone, in other stacks: about +0.25 V for 1 nm of its oxide (Maeng et al., Applied Physics Letters 96, 082905, 2010).", "limits": "There is no silicon channel, gate metal or fixed charge, and the layer was put at the interface by hand. The potentials have no explicit long-range electrostatics. PET-MAD's energies favour large dipoles more than r²SCAN's do, so it probably exaggerates differences between layers. The slab's free faces can set its gap. The melt's height is fixed by an assumed volume for each oxide, which the added thickness mostly repeats.", "note": "This is one small glass. Its step scatters from glass to glass by 0.6 to 1.2 V, depending on the layer, so only the mean of many is a prediction. A state's shares are as the DFT code divides it among the atoms, and another division would give other shares.", "zero_of_the_shifts": "The blank only adds HfO₂ to HfO₂, which should shift nothing, yet its vacuum step lies 0.26 ± 0.05 V from that of the stack with no layer, for an unknown cause. So the zero of these shifts is unsure by about that much, and those from the blank were mostly more negative than the measured ones. This layer's mean shift is negative from the blank and positive from the stack with no layer, so the calculation doesn't show which way it moves a threshold.", "threshold_shift_of_all_cells_V": {"mean": -0.099, "standard_error": 0.064, "cells": 126, "mean_from_the_stack_with_no_layer": 0.167}, "r2SCAN": {"vacuum_step_hafnia_less_silica_eV": -2.444, "slab_gap_eV": 2.456, "highest_filled_state_shares": {"Si": 0.04, "O": 0.93, "Hf": 0.0, "Ti": 0.02, "Lu": 0.02}, "lowest_empty_state_shares": {"Si": 0.01, "O": 0.2, "Hf": 0.03, "Ti": 0.76, "Lu": 0.0}, "threshold_shift_V": 1.071, "largest_force_left_eV_per_angstrom": 0.109, "dopants": {"Lu": {"effective_coordination_number": 4.42, "oxygen_bond_angstrom": 2.162, "share_of_its_oxygens_on_Si": 0.78, "share_of_its_oxygens_on_Hf": 0.22}, "Ti": {"effective_coordination_number": 4.49, "oxygen_bond_angstrom": 1.891, "share_of_its_oxygens_on_Si": 0.54, "share_of_its_oxygens_on_Hf": 0.33}}, "Si_O_Si_bridges": 39, "oxygens_on_one_Si": 18, "O_O_bonds": 0}, "structure_from_the_learned_potentials": {"cell_angstrom": [10.5, 10.5, 29.0], "elements": "Si Si Si O Si O Si O O O O Si Si Si Si O O Si O Si Si O O Si O Si O O Si O O Si O Si O Si Si O Si Si Si O O O O O O O O Si O O O O Si O O O O O O O O O O O O O O O O O O Hf Hf O O O O O O O O O Hf O O O O O O O O Hf O O O Hf O Hf O O Hf O Hf Hf Hf O O O Hf O O Hf Hf O O Hf O O Hf Hf O O O Hf Hf O O Hf Hf O Hf O O O O Hf Hf O O Hf O O O Ti Ti O O O Ti O Ti O Lu O O O Ti O O Lu Ti O O O O", "tags": "10111100011101110101110110100110100001000111000001010100100100000101011121111211211122212221211122121122112222222211222211212111121121211212122111111111111111111111111", "positions_angstrom": [[3.827, 6.835, 13.541], [4.583, 10.281, 6.162], [4.469, 5.945, 10.56], [6.835, 7.094, 16.679], [6.112, 10.274, 15.099], [8.421, 4.114, 10.09], [7.96, 3.932, 8.548], [3.571, 0.845, 5.404], [2.392, 4.998, 7.666], [2.014, 9.367, 11.726], [5.672, 6.668, 9.736], [8.357, 5.396, 11.089], [2.43, 1.911, 5.921], [1.96, 0.397, 11.132], [5.234, 2.817, 10.489], [2.965, 0.661, 9.877], [4.439, 0.126, 7.765], [4.125, 3.142, 15.724], [9.932, 1.533, 7.42], [9.909, 6.368, 13.356], [9.64, 10.328, 10.778], [4.197, 6.613, 11.987], [4.771, 2.489, 8.943], [1.566, 8.729, 13.182], [4.753, 4.348, 10.825], [3.667, 1.329, 8.566], [3.14, 6.22, 9.722], [2.744, 3.464, 5.493], [8.448, 7.494, 6.719], [5.684, 0.532, 13.69], [5.36, 4.196, 15.779], [3.612, 7.319, 6.449], [2.901, 5.585, 14.044], [7.721, 10.218, 5.98], [0.664, 5.128, 5.8], [2.115, 6.365, 8.497], [6.062, 6.389, 8.187], [2.182, 1.359, 12.437], [2.249, 4.91, 6.041], [8.604, 1.15, 8.274], [9.87, 1.815, 5.816], [4.516, 1.832, 11.582], [10.001, 8.82, 10.312], [8.57, 6.68, 10.112], [9.361, 3.34, 5.479], [0.924, 1.578, 5.352], [7.606, 2.42, 8.089], [9.434, 7.773, 7.997], [8.337, 8.736, 5.678], [9.845, 7.439, 9.488], [4.711, 6.505, 7.327], [6.727, 2.469, 10.903], [7.852, 10.403, 7.593], [8.907, 10.47, 12.178], [9.651, 4.77, 6.222], [9.295, 4.494, 7.795], [0.71, 6.58, 9.297], [6.132, 10.405, 5.635], [3.072, 6.178, 5.393], [9.681, 5.452, 12.038], [4.128, 8.732, 5.863], [7.008, 7.414, 7.412], [8.808, 6.131, 5.888], [6.715, 4.896, 8.177], [2.352, 7.602, 7.459], [0.778, 9.859, 14.037], [8.712, 0.802, 5.237], [3.007, 8.202, 13.796], [2.51, 1.845, 7.548], [8.685, 0.69, 9.785], [7.045, 5.446, 11.988], [7.815, 3.076, 13.645], [8.753, 1.684, 23.69], [3.515, 6.748, 19.589], [8.57, 0.038, 19.55], [8.649, 7.273, 13.784], [2.045, 9.055, 16.781], [8.723, 3.435, 21.735], [1.229, 5.792, 16.494], [8.372, 3.585, 16.489], [1.069, 8.67, 23.763], [4.33, 8.683, 20.039], [7.789, 5.027, 18.799], [2.525, 4.864, 19.083], [4.878, 5.172, 22.219], [8.757, 8.677, 23.699], [8.72, 10.424, 21.743], [1.538, 10.173, 19.214], [5.998, 3.426, 21.923], [3.508, 1.677, 23.702], [8.726, 6.935, 21.734], [4.824, 1.591, 20.063], [0.753, 6.929, 21.934], [3.98, 3.479, 19.506], [10.488, 3.452, 18.273], [9.976, 5.246, 20.112], [3.509, 8.668, 23.69], [7.467, 6.926, 23.316], [1.391, 1.078, 16.474], [10.133, 5.181, 22.221], [7.16, 9.121, 14.73], [4.372, 7.029, 17.883], [7.462, 3.43, 23.316], [3.474, 6.906, 21.742], [8.583, 6.873, 19.598], [3.41, 0.062, 19.711], [10.133, 8.676, 22.232], [3.468, 10.429, 21.745], [3.469, 3.417, 21.736], [3.507, 5.164, 23.696], [10.134, 1.678, 22.228], [1.067, 1.679, 23.758], [1.064, 5.178, 23.754], [7.465, 10.428, 23.324], [5.726, 8.426, 17.905], [0.765, 3.06, 14.554], [0.746, 3.428, 21.937], [2.218, 10.424, 23.333], [6.318, 8.674, 23.747], [0.747, 10.426, 21.95], [8.862, 3.463, 19.542], [6.881, 4.905, 16.898], [6.312, 5.177, 23.745], [7.46, 5.373, 14.984], [8.754, 5.185, 23.686], [0.761, 5.452, 18.342], [5.952, 1.375, 17.898], [4.393, 10.314, 18.001], [6.854, 10.114, 18.642], [2.217, 6.92, 23.326], [0.579, 8.721, 18.124], [2.518, 2.003, 19.118], [4.877, 1.678, 22.225], [9.625, 8.72, 20.005], [6.315, 1.683, 23.748], [9.82, 10.43, 17.984], [6.866, 7.645, 19.322], [4.885, 8.672, 22.223], [0.761, 1.521, 18.326], [5.993, 10.427, 21.939], [4.907, 9.419, 15.838], [2.217, 3.424, 23.324], [5.999, 6.922, 21.925], [1.616, 7.266, 19.116], [10.212, 5.212, 14.49], [1.604, 4.773, 15.064], [0.738, 1.125, 14.696], [0.491, 0.699, 10.605], [5.343, 6.728, 14.181], [9.5, 1.462, 14.909], [3.237, 10.34, 16.281], [4.287, 1.74, 16.52], [9.183, 3.355, 14.858], [9.817, 7.038, 17.99], [7.405, 1.327, 12.49], [3.055, 0.439, 14.602], [4.225, 2.984, 14.056], [6.722, 0.847, 16.151], [3.898, 1.402, 13.212], [5.498, 3.421, 18.182], [9.962, 1.622, 20.081], [6.111, 4.531, 13.571], [7.106, 7.272, 14.77], [4.78, 5.222, 20.173], [0.669, 7.369, 13.085], [2.728, 3.756, 16.168], [7.652, 1.951, 19.035]]}, "structure_after_r2SCAN": {"cell_angstrom": [10.5, 10.5, 29.0], "elements": "Si Si Si O Si O Si O O O O Si Si Si Si O O Si O Si Si O O Si O Si O O Si O O Si O Si O Si Si O Si Si Si O O O O O O O O Si O O O O Si O O O O O O O O O O O O O O O O O O Hf Hf O O O O O O O O O Hf O O O O O O O O Hf O O O Hf O Hf O O Hf O Hf Hf Hf O O O Hf O O Hf Hf O O Hf O O Hf Hf O O O Hf Hf O O Hf Hf O Hf O O O O Hf Hf O O Hf O O O Ti Ti O O O Ti O Ti O Lu O O O Ti O O Lu Ti O O O O", "tags": "10111100011101110101110110100110100001000111000001010100100100000101011121111211211122212221211122121122112222222211222211212111121121211212122111111111111111111111111", "positions_angstrom": [[4.198, 6.835, 13.578], [4.583, 10.281, 6.162], [4.495, 5.965, 10.553], [7.383, 7.119, 16.681], [6.596, 10.301, 15.091], [8.541, 4.205, 10.053], [7.96, 3.932, 8.548], [3.571, 0.845, 5.404], [2.392, 4.998, 7.666], [2.296, 9.366, 11.775], [5.705, 6.678, 9.735], [8.557, 5.44, 11.095], [2.43, 1.911, 5.921], [2.138, 0.416, 11.267], [5.3, 2.867, 10.446], [3.018, 0.725, 9.935], [4.439, 0.126, 7.765], [4.59, 3.158, 15.818], [9.932, 1.533, 7.42], [10.304, 6.295, 13.309], [9.78, 10.347, 10.799], [4.357, 6.646, 11.992], [4.771, 2.489, 8.943], [1.928, 8.68, 13.226], [4.765, 4.366, 10.798], [3.667, 1.329, 8.566], [3.151, 6.251, 9.739], [2.744, 3.464, 5.493], [8.448, 7.494, 6.719], [6.073, 0.556, 13.713], [5.821, 4.214, 15.888], [3.612, 7.319, 6.449], [3.326, 5.568, 14.141], [7.721, 10.218, 5.98], [0.664, 5.128, 5.8], [2.115, 6.365, 8.497], [6.062, 6.389, 8.187], [2.476, 1.318, 12.605], [2.249, 4.91, 6.041], [8.604, 1.15, 8.274], [9.87, 1.815, 5.816], [4.774, 1.822, 11.618], [10.215, 8.911, 10.208], [8.68, 6.812, 10.237], [9.361, 3.34, 5.479], [0.924, 1.578, 5.352], [7.606, 2.42, 8.089], [9.434, 7.773, 7.997], [8.337, 8.736, 5.678], [9.915, 7.5, 9.476], [4.711, 6.505, 7.327], [6.838, 2.611, 10.729], [7.852, 10.403, 7.593], [8.93, 10.379, 12.143], [9.651, 4.77, 6.222], [9.295, 4.494, 7.795], [0.718, 6.564, 9.287], [6.132, 10.405, 5.635], [3.072, 6.178, 5.393], [9.934, 5.435, 11.985], [4.128, 8.732, 5.863], [7.008, 7.414, 7.412], [8.808, 6.131, 5.888], [6.715, 4.896, 8.177], [2.352, 7.602, 7.459], [1.187, 9.794, 14.143], [8.712, 0.802, 5.237], [3.372, 8.198, 13.863], [2.51, 1.845, 7.548], [8.852, 0.756, 9.798], [7.28, 5.44, 12.046], [8.224, 2.995, 13.615], [9.37, 1.752, 23.803], [4.145, 6.823, 19.692], [9.187, 0.105, 19.653], [9.082, 7.242, 13.779], [2.625, 9.08, 16.91], [9.34, 3.502, 21.848], [1.608, 5.751, 16.534], [8.863, 3.559, 16.45], [1.686, 8.738, 23.876], [4.951, 8.746, 20.198], [8.449, 5.071, 18.806], [3.182, 4.925, 19.107], [5.495, 5.24, 22.333], [9.374, 8.744, 23.812], [9.338, 10.491, 21.856], [2.18, 10.232, 19.342], [6.615, 3.493, 22.036], [4.125, 1.744, 23.815], [9.343, 7.002, 21.847], [5.455, 1.654, 20.178], [1.37, 6.996, 22.047], [4.617, 3.54, 19.592], [11.089, 3.496, 18.374], [10.593, 5.296, 20.217], [4.126, 8.735, 23.803], [8.084, 6.993, 23.429], [1.913, 1.1, 16.583], [10.75, 5.248, 22.334], [7.608, 9.123, 14.728], [4.977, 7.151, 17.989], [8.079, 3.498, 23.429], [4.091, 6.974, 21.855], [9.209, 6.919, 19.692], [4.061, 0.117, 19.814], [10.75, 8.743, 22.346], [4.085, 10.497, 21.858], [4.086, 3.484, 21.849], [4.124, 5.231, 23.809], [10.751, 1.746, 22.341], [1.684, 1.746, 23.871], [1.681, 5.246, 23.867], [8.082, 10.495, 23.437], [6.397, 8.464, 17.919], [1.247, 3.0, 14.617], [1.363, 3.496, 22.05], [2.835, 10.491, 23.446], [6.935, 8.741, 23.86], [1.364, 10.493, 22.063], [9.471, 3.516, 19.628], [7.43, 4.911, 16.925], [6.93, 5.244, 23.858], [7.866, 5.383, 15.003], [9.371, 5.252, 23.8], [1.383, 5.49, 18.431], [6.569, 1.406, 17.943], [5.035, 10.339, 18.1], [7.501, 10.161, 18.681], [2.834, 6.987, 23.44], [1.193, 8.78, 18.262], [3.16, 2.058, 19.215], [5.494, 1.745, 22.339], [10.239, 8.777, 20.134], [6.932, 1.75, 23.862], [10.44, 10.485, 18.118], [7.496, 7.675, 19.359], [5.502, 8.739, 22.336], [1.393, 1.575, 18.442], [6.61, 10.494, 22.052], [5.394, 9.472, 15.866], [2.834, 3.492, 23.438], [6.616, 6.99, 22.038], [2.243, 7.3, 19.217], [10.653, 5.119, 14.403], [2.022, 4.73, 15.116], [1.259, 1.073, 14.778], [0.617, 0.746, 10.909], [5.734, 6.745, 14.158], [9.995, 1.398, 14.973], [3.786, 10.375, 16.394], [4.813, 1.772, 16.634], [9.645, 3.228, 14.822], [10.442, 7.111, 18.113], [7.575, 1.41, 12.281], [3.478, 0.474, 14.72], [4.668, 2.962, 14.148], [7.225, 0.85, 16.163], [4.258, 1.396, 13.281], [6.13, 3.459, 18.272], [10.578, 1.687, 20.198], [6.511, 4.482, 13.666], [7.541, 7.272, 14.734], [5.399, 5.283, 20.284], [1.063, 7.305, 13.054], [3.18, 3.752, 16.243], [8.276, 1.994, 19.11]]}, "run_times": ["melt and quench of 2 cells with the learned potential PET-MAD, 64 runs (167 atoms): 2,076 to 5,847 s each on 4 vCPUs (AMD EPYC, Intel Xeon).", "r²SCAN relaxation, 128 runs (167 atoms): 122 to 1,165 s each on 16 vCPUs (AMD EPYC, Intel Xeon).", "HSE06 single point, 4 runs (167 atoms): 754 to 1,381 s each on 16 vCPUs (Intel Xeon)."]}